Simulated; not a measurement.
{"material": "amorphous B₀.₈La₀.₂O₁.₅ on 4H-SiC", "family": "amorphous insulators on GaN and silicon carbide", "design": {"channel": "4H-SiC", "host": "B", "guest": "La", "share": 0.2, "nitrogen": 0}, "what": "one cell of amorphous B₀.₈La₀.₂O₁.₅", "formula": "La10B40O75", "method": "Quenched from the melt with the learned potential PET-MAD, which also gave the vibrations, and relaxed with its cell in r²SCAN (our DFT code). The gap with vibrations is from one snapshot, so its difference from the gap at rest is noisy. A gap is at Γ. It passes over one filled level for every 20 anions, and up to as many empty ones that are spread over fewer than ten atoms. The optical permittivity is from r²SCAN in VASP.", "check_against_measurements": {"summary": "Barriers for holes were compared with 18 photoemission values from three groups, mostly of simple oxides on GaN. A change of insulator within one group's values was 0.63 eV off, against 1.03 eV for predicting no change, but among the metal oxides alone it was hardly better than predicting no change. Barriers for electrons failed the same check (1.6 eV off, no better than no change), and oxynitrides, the interface's own dipole and the other properties are unchecked.", "properties": {"barrier for holes": {"bar": "missed, with an error in a change of 0.63 eV, where 0.5 was allowed and predicting no change gives 1.03", "least_change_taken_as_resolved": "0.65 eV"}}, "failed": {"barrier for electrons": "an error in a change of 1.63 eV, against a bar of 0.50 and 1.60 for predicting no change"}}, "known_limit": "Against 12 measured cases on GaN and SiC, ten of this method's conduction edges were within about 0.8 eV, as often high as low. MgO's was about 3 eV too low, and that of an oxide of Al and Ti 1.5 eV too high. So a change in the barrier for electrons between insulators was no better than predicting none.", "caveats": ["By our own rule, a cell is partly crystallised if its cations' strongest Bragg peak is over half a perfect crystal's. Glassy ones have 0.15 to 0.4 of it, and some lie between.", "The hybrid's gaps of these glasses can miss those of real films by about 2 eV either way. Silica's is 9.9 eV against a measured 8.9 (Afanas'ev and Stesmans, 2000), and MgO's barriers on GaN are 2.3 eV for holes and 0.1 for electrons, against a measured 1.2 and 2.8 (Supardan and colleagues, 2019)."], "quench_ps": 14.7, "partly_crystallised": false, "density_g_cm3": 2.956, "optical_permittivity_zz": 2.526, "gap_ev": {"r2scan": 5.019, "hse06": 6.284, "dielectric_dependent_pbe0": 8.446, "dielectric_dependent_pbe0_with_vibrations": 8.1}, "cations": {"B": {"anions_around": 2.975, "median_bond_angstrom": 1.373}, "La": {"anions_around": 7.6, "median_bond_angstrom": 2.555}}, "largest_force_left_ev_angstrom": 0.053, "structure_from_learned_potential": {"lattice_angstrom": [[11.968, 0.0, 0.0], [0.0, 11.968, 0.0], [0.0, 0.0, 11.968]], "sites_fractional": [["O", 0.8543, 0.3667, 0.4308], ["O", 0.4109, 0.8211, 0.6622], ["La", 0.8715, 0.4794, 0.0907], ["O", 0.427, 0.0173, 0.3135], ["B", 0.3131, 0.0862, 0.918], ["O", 0.247, 0.095, 0.6334], ["O", 0.8825, 0.643, 0.2006], ["B", 0.8134, 0.0469, 0.7753], ["B", 0.8662, 0.3722, 0.845], ["O", 0.8579, 0.6279, 0.9191], ["O", 0.7914, 0.3785, 0.7648], ["O", 0.9608, 0.703, 0.7674], ["B", 0.1494, 0.8659, 0.8551], ["B", 0.6204, 0.4963, 0.4607], ["O", 0.3837, 0.4106, 0.2863], ["B", 0.0623, 0.4305, 0.9294], ["O", 0.7739, 0.123, 0.9943], ["La", 0.5608, 0.3004, 0.2305], ["O", 0.5634, 0.6408, 0.2404], ["B", 0.8331, 0.9574, 0.2441], ["O", 0.7522, 0.948, 0.1585], ["O", 0.1107, 0.1993, 0.8754], ["O", 0.9322, 0.9151, 0.2188], ["B", 0.6693, 0.1564, 0.0391], ["O", 0.1658, 0.4308, 0.8661], ["O", 0.8798, 0.0695, 0.5082], ["B", 0.3578, 0.7442, 0.5942], ["O", 0.5077, 0.1737, 0.406], ["O", 0.7343, 0.6692, 0.3359], ["O", 0.5089, 0.4796, 0.97], ["O", 0.7317, 0.6355, 0.7679], ["B", 0.0324, 0.771, 0.7098], ["B", 0.8729, 0.3029, 0.3314], ["O", 0.5421, 0.2989, 0.5671], ["O", 0.3264, 0.1165, 0.4552], ["O", 0.336, 0.7687, 0.4829], ["B", 0.6525, 0.8499, 0.8945], ["B", 0.4776, 0.6615, 0.169], ["O", 0.5116, 0.3705, 0.7981], ["O", 0.8959, 0.9744, 0.8105], ["B", 0.8925, 0.954, 0.5268], ["O", 0.4495, 0.2576, 0.085], ["B", 0.7608, 0.4233, 0.4421], ["La", 0.825, 0.6883, 0.5671], ["O", 0.5651, 0.9219, 0.101], ["O", 0.6359, 0.8234, 0.2573], ["B", 0.1563, 0.3225, 0.62], ["O", 0.1496, 0.6503, 0.1336], ["B", 0.0502, 0.2339, 0.9603], ["O", 0.0525, 0.3369, 0.009], ["B", 0.4727, 0.8566, 0.1192], ["O", 0.803, 0.0112, 0.339], ["B", 0.3579, 0.9342, 0.273], ["B", 0.4652, 0.4399, 0.8709], ["O", 0.5882, 0.1801, 0.9596], ["O", 0.6524, 0.4355, 0.1043], ["O", 0.643, 0.7287, 0.6246], ["O", 0.4008, 0.1567, 0.9199], ["O", 0.6618, 0.418, 0.3785], ["O", 0.7011, 0.526, 0.9398], ["O", 0.964, 0.4304, 0.856], ["B", 0.2572, 0.848, 0.4444], ["B", 0.7594, 0.5953, 0.8705], ["O", 0.0691, 0.2649, 0.6294], ["O", 0.9218, 0.7022, 0.3879], ["O", 0.6226, 0.1191, 0.562], ["B", 0.6473, 0.7114, 0.2765], ["La", 0.6594, 0.2338, 0.7393], ["O", 0.8824, 0.1902, 0.346], ["O", 0.3568, 0.484, 0.8411], ["O", 0.4384, 0.0638, 0.6895], ["La", 0.3909, 0.7133, 0.8267], ["La", 0.0828, 0.7894, 0.2373], ["O", 0.8141, 0.8844, 0.5632], ["B", 0.9394, 0.703, 0.8836], ["B", 0.2534, 0.4915, 0.8974], ["B", 0.652, 0.8988, 0.1713], ["O", 0.2493, 0.5732, 0.9784], ["O", 0.0279, 0.7506, 0.5962], ["O", 0.6582, 0.1658, 0.1482], ["O", 0.701, 0.0223, 0.7699], ["La", 0.421, 0.4614, 0.6278], ["O", 0.7279, 0.5041, 0.5208], ["O", 0.1107, 0.96, 0.9128], ["B", 0.8553, 0.0942, 0.3997], ["B", 0.3315, 0.0705, 0.7137], ["O", 0.4767, 0.7434, 0.0895], ["B", 0.8521, 0.6718, 0.3048], ["B", 0.619, 0.4762, 0.0059], ["O", 0.8487, 0.1527, 0.7475], ["O", 0.0983, 0.8536, 0.7488], ["O", 0.2743, 0.8802, 0.326], ["La", 0.5803, 0.9355, 0.6437], ["O", 0.7411, 0.8418, 0.9491], ["O", 0.8744, 0.3542, 0.2336], ["O", 0.1407, 0.7949, 0.4383], ["O", 0.2451, 0.9421, 0.5177], ["O", 0.2359, 0.8063, 0.8864], ["O", 0.0567, 0.531, 0.0043], ["O", 0.2789, 0.0503, 0.8147], ["O", 0.2443, 0.3783, 0.6062], ["B", 0.8561, 0.2012, 0.979], ["B", 0.2729, 0.0486, 0.5299], ["B", 0.6278, 0.655, 0.7104], ["O", 0.1228, 0.9339, 0.1061], ["B", 0.1701, 0.9779, 0.0166], ["O", 0.3286, 0.6444, 0.6435], ["O", 0.3791, 0.8938, 0.1671], ["O", 0.3856, 0.5913, 0.1778], ["O", 0.8318, 0.3087, 0.9479], ["O", 0.9897, 0.7699, 0.9545], ["O", 0.0042, 0.9238, 0.5041], ["O", 0.9619, 0.1609, 0.9982], ["B", 0.3832, 0.5004, 0.2366], ["B", 0.1503, 0.5886, 0.0417], ["O", 0.5242, 0.5385, 0.4798], ["O", 0.5596, 0.8415, 0.8433], ["B", 0.4193, 0.1007, 0.3921], ["B", 0.5565, 0.1985, 0.5176], ["B", 0.4756, 0.2004, 0.9947], ["B", 0.0595, 0.8244, 0.511], ["La", 0.9139, 0.9401, 0.0038], ["La", 0.0489, 0.0955, 0.7334], ["O", 0.2631, 0.0452, 0.0129], ["O", 0.5356, 0.6021, 0.7425]]}, "structure_after_r2scan": {"lattice_angstrom": [[11.944, -0.158, -0.257], [-0.158, 12.077, 0.15], [-0.257, 0.15, 11.777]], "sites_fractional": [["O", 0.8653, 0.3773, 0.4389], ["O", 0.4097, 0.8166, 0.6578], ["La", 0.881, 0.4832, 0.1045], ["O", 0.4192, 0.0087, 0.3089], ["B", 0.3289, 0.0853, 0.9125], ["O", 0.2319, 0.0871, 0.6218], ["O", 0.947, 0.6354, 0.2264], ["B", 0.8067, 0.0547, 0.7789], ["B", 0.8555, 0.3824, 0.8473], ["O", 0.858, 0.6438, 0.9374], ["O", 0.7713, 0.3823, 0.7716], ["O", 0.9621, 0.7143, 0.7825], ["B", 0.1535, 0.8828, 0.8519], ["B", 0.625, 0.4845, 0.4639], ["O", 0.3708, 0.4042, 0.2776], ["B", 0.0571, 0.4482, 0.9154], ["O", 0.7964, 0.1386, 0.0336], ["La", 0.5504, 0.2972, 0.2377], ["O", 0.5663, 0.6125, 0.1985], ["B", 0.8366, 0.964, 0.2514], ["O", 0.7375, 0.961, 0.1836], ["O", 0.1203, 0.2194, 0.8609], ["O", 0.9258, 0.9134, 0.2148], ["B", 0.6887, 0.1668, 0.0679], ["O", 0.1541, 0.4518, 0.8442], ["O", 0.9013, 0.0627, 0.5272], ["B", 0.3519, 0.7399, 0.5915], ["O", 0.488, 0.1665, 0.4094], ["O", 0.7564, 0.6041, 0.251], ["O", 0.5087, 0.4781, 0.9765], ["O", 0.7263, 0.6444, 0.7833], ["B", 0.032, 0.7782, 0.7158], ["B", 0.8963, 0.3102, 0.3478], ["O", 0.5229, 0.2914, 0.5711], ["O", 0.3053, 0.0961, 0.4401], ["O", 0.3244, 0.7642, 0.4783], ["B", 0.6511, 0.8605, 0.9057], ["B", 0.4696, 0.6485, 0.1484], ["O", 0.5068, 0.3701, 0.805], ["O", 0.8928, 0.9847, 0.8093], ["B", 0.8897, 0.9449, 0.5295], ["O", 0.4536, 0.2392, 0.0821], ["B", 0.7681, 0.4229, 0.4484], ["La", 0.8189, 0.6893, 0.5886], ["O", 0.557, 0.9083, 0.1216], ["O", 0.6758, 0.7796, 0.2259], ["B", 0.1524, 0.3258, 0.5927], ["O", 0.1659, 0.6659, 0.1143], ["B", 0.061, 0.2517, 0.9449], ["O", 0.0607, 0.3525, 0.9949], ["B", 0.4632, 0.8432, 0.1227], ["O", 0.832, 0.0258, 0.3459], ["B", 0.3483, 0.9239, 0.2722], ["B", 0.4618, 0.4385, 0.8757], ["O", 0.6109, 0.1793, 0.9775], ["O", 0.658, 0.415, 0.1059], ["O", 0.6344, 0.7287, 0.6306], ["O", 0.433, 0.1327, 0.9136], ["O", 0.6648, 0.402, 0.3895], ["O", 0.701, 0.541, 0.9631], ["O", 0.9514, 0.4464, 0.8473], ["B", 0.2403, 0.8387, 0.4416], ["B", 0.7572, 0.6086, 0.8897], ["O", 0.0642, 0.2687, 0.6043], ["O", 0.8671, 0.6876, 0.403], ["O", 0.6146, 0.1206, 0.566], ["B", 0.6671, 0.6675, 0.2237], ["La", 0.645, 0.2312, 0.7483], ["O", 0.9167, 0.2023, 0.3773], ["O", 0.3532, 0.4775, 0.839], ["O", 0.4262, 0.0539, 0.6742], ["La", 0.386, 0.7159, 0.8296], ["La", 0.0869, 0.7929, 0.2148], ["O", 0.8055, 0.8865, 0.5725], ["B", 0.9414, 0.7179, 0.9004], ["B", 0.2496, 0.4977, 0.8839], ["B", 0.6584, 0.8812, 0.1734], ["O", 0.2536, 0.58, 0.9637], ["O", 0.0284, 0.7465, 0.6038], ["O", 0.6702, 0.1785, 0.1759], ["O", 0.6947, 0.0241, 0.7801], ["La", 0.4178, 0.4619, 0.6269], ["O", 0.7335, 0.5047, 0.5216], ["O", 0.1155, 0.974, 0.9087], ["B", 0.8845, 0.1012, 0.416], ["B", 0.3224, 0.0699, 0.7022], ["O", 0.4636, 0.7374, 0.0746], ["B", 0.8634, 0.6481, 0.2984], ["B", 0.6206, 0.4719, 0.0154], ["O", 0.8373, 0.1625, 0.7538], ["O", 0.0934, 0.8682, 0.7471], ["O", 0.2577, 0.8814, 0.3244], ["La", 0.5773, 0.9344, 0.6442], ["O", 0.7378, 0.8586, 0.9696], ["O", 0.9047, 0.3564, 0.2451], ["O", 0.125, 0.7803, 0.4299], ["O", 0.2252, 0.9267, 0.5196], ["O", 0.24, 0.8231, 0.8836], ["O", 0.0587, 0.5453, 0.9921], ["O", 0.2786, 0.0664, 0.8086], ["O", 0.2415, 0.381, 0.5778], ["B", 0.8695, 0.215, 0.9889], ["B", 0.2541, 0.0337, 0.5222], ["B", 0.6204, 0.6583, 0.7211], ["O", 0.1231, 0.9629, 0.106], ["B", 0.176, 0.9958, 0.014], ["O", 0.3235, 0.6409, 0.6441], ["O", 0.3697, 0.8692, 0.1739], ["O", 0.3728, 0.5918, 0.1796], ["O", 0.8368, 0.3183, 0.9549], ["O", 0.991, 0.7869, 0.9725], ["O", 0.9843, 0.8999, 0.4843], ["O", 0.9755, 0.1749, 0.9835], ["B", 0.3691, 0.497, 0.2329], ["B", 0.157, 0.6007, 0.0266], ["O", 0.5287, 0.526, 0.476], ["O", 0.5597, 0.8421, 0.8486], ["B", 0.4032, 0.0891, 0.3877], ["B", 0.5406, 0.1941, 0.5214], ["B", 0.4949, 0.1859, 0.998], ["B", 0.048, 0.8102, 0.5041], ["La", 0.9205, 0.9607, 0.0078], ["La", 0.0399, 0.1096, 0.7273], ["O", 0.2777, 0.0515, 0.01], ["O", 0.5296, 0.6026, 0.7535]]}, "run_times": ["r²SCAN and HSE06 on the channel's crystal in our DFT code (8 atoms): 8 s on 16 vCPUs (Intel Xeon).", "melt, quench and vibrations of the glass with PET-MAD, 6 runs (125 atoms): 1,100 to 3,054 s each on 4 vCPUs (AMD EPYC, Intel Xeon).", "r²SCAN relaxation of the glass in our DFT code, 6 runs (125 atoms): 341 to 1,145 s each on 16 vCPUs (AMD EPYC, Intel Xeon).", "levels of the glass in our DFT code, once with HSE06 and twice with dielectric-dependent PBE0, 6 runs (125 atoms): 296 to 749 s each on 16 vCPUs (AMD EPYC, Intel Xeon).", "melt and quench of the insulator on the channel with PET-MAD, 10 runs (295 atoms): 1,241 to 2,439 s each on 16 vCPUs (AMD EPYC).", "r²SCAN relaxation of the stack in our DFT code, 10 runs (391 atoms): 272 to 603 s each on 16 vCPUs (AMD EPYC, Intel Xeon)."]}